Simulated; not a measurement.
{"formula": "LaGaOS2", "space_group": "Pbcm", "property": "refractive index and optical absorption", "method": {"name": "r²SCAN by independent particles, moved to HSE06's gap, without excitons, local fields, phonons or spin–orbit coupling", "program": "dft", "known_error": "In our tests on 54 crystals with direct gaps over 1.2 eV, it missed the refractive index measured below the gap by 3% on average, while Abbe numbers were about a quarter too high, and absorption near the edge was often only half the measured."}, "notes": ["r²SCAN misplaces the f levels of La, so the transitions from or to them are unreliable.", "The onsets share the error of HSE06's gap. In our tests on 150 semiconductors to which it gave 1 to 4 eV, HSE06 missed the measured gap by 0.3 eV on average, and was up to about 1 eV too narrow in ionic ones.", "The remaining notes are on the crystal's structure and ground state.", "A real form can lie above another if it is made at high pressure or temperature. DFT can also misrank two forms, as r²SCAN puts rutile above anatase, and hcp Co above bcc.", "The gap in r²SCAN is typically 20 to 30% too narrow, by our tests."], "structure": {"cell": {"a": 5.79, "b": 11.511, "c": 5.574}, "sites": [["La", "4d", 0.1502, 0.1075, 0.25], ["Ga", "4d", 0.4814, 0.8352, 0.25], ["O", "4c", 0.376, 0.25, 0], ["S", "4d", 0.0998, 0.8452, 0.25], ["S", "4d", 0.3427, 0.5096, 0.25]], "relaxed_in": "r²SCAN", "starting_structure": "a calculated one from the Materials Project"}, "values": {"refractive_index_at_long_wavelengths": 2.43, "electronic_permittivity": 5.9, "refractive_index_at_589_nm": 2.54, "refractive_index_at_589_nm_by_polarisation": {"along a": 2.64, "along b": 2.5, "along c": 2.49}, "birefringence_at_long_wavelengths": 0.135, "birefringence_at_589_nm": 0.151, "abbe_number": 16, "onset_of_direct_absorption_at_1_per_μm_eV": 3.44, "onset_above_band_gap_eV": 0.4, "onset_of_direct_absorption_at_10_per_μm_eV": 4.05, "direct_absorption_at_589_nm_per_μm": 0, "efficiency_of_an_ideal_solar_cell_0.5_μm_thick_by_direct_absorption_percent": 2.2}, "ground_state": {"method": "r²SCAN", "program": "dft", "energy_above_hull_meV_per_atom": 13, "magnetic_order": "none"}, "notes_on_the_results": {"notes": ["Every transition is moved up by 0.72 eV, which makes the least direct gap 3.08 eV, as in HSE06. The band gap in HSE06 is 3.04 eV, and without phonons nothing is absorbed between the two.", "The transition across r²SCAN's least direct gap, at Γ, is weak: its Kane energy 2|p|²/m is 0.33 eV, as a mean over polarisations (0.00 along a, 0.99 along b and 0.00 along c). The first transition at that point whose mean Kane energy is 1 eV or more lies 1.34 eV higher.", "Direct absorption that is under 1 per μm, but can still matter in a thick piece, begins at the least direct gap of 3.08 eV.", "Some polarisation reaches 1 per μm at 3.12 eV, and at 3.60 eV all of them do, a spread of 0.48 eV. By axis, it is first reached at 3.43 eV along a, 3.12 eV along b and 3.60 eV along c.", "Up to 10 eV, the mean ε₂, smoothed, has peaks of 8.2 at 5.3 eV and 9.5 at 6.3 eV.", "Sunlight (AM1.5G) offers 1.7 mA/cm² above the band gap of 3.04 eV, of which a film 500 nm thick on a mirror, with no reflection at its front, absorbs 0.9. With only the radiative loss of a perfect absorber with that gap, a film's efficiency would be 2.2%.", "The remaining notes are on the crystal's structure and ground state.", "The crystal lies 13 meV per atom above another structure of this formula, one built by analogy with a form of LaGaOSe₂, in space group Pca2_1."]}, "run_times": {"this_property": ["HSE06 single point with band energies (20 atoms, 24 k-points, bands at 3 k-points): 4.5 min on 16 vCPUs (Intel Xeon).", "r²SCAN single point with independent-particle optics, 2 runs (20 atoms, 48 k-points): 24 s (1 k-point for the optics, 80 empty bands) and 8.8 min (121 empty bands) on 4 vCPUs (AMD EPYC).", "Together these used 1.8 vCPU-hours."]}}